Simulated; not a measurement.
{"title": "Selective deposition: binding and first reactions of HCOOH [formic acid] on bare W(110)", "notation": "A star marks what is bound to the surface.", "series": [{"series": "Selective deposition: HCOOH [formic acid] on each surface", "what_changes": "the surface"}, {"series": "Selective deposition: each inhibitor on bare W(110)", "what_changes": "the inhibitor"}], "method": {"slab": "The slab was cut from the bulk crystal, with 4 atomic layers. The lowest 2 are held at the bulk's places. For this record DFT relaxed all but the 32 held atoms of the slab's 64 (W₆₄), in a periodic cell of 10.95 by 10.95 Å at 109° (1.13 nm²) that is 25 Å high.", "dft": "Plane-wave PAW DFT, with a cutoff of 540 eV (around which the plane waves fade out), a 3×3 mesh of k-points centred on Γ, Gaussian smearing of 0.2 eV and a dipole correction. Each gas is one molecule in a box, at the same cutoff. Structures were converged on r²SCAN+rVV10's own forces, to 0.03 eV/Å unless a doubt says otherwise, by our optimiser, in which a learned potential only chooses the next point. Each energy is then a single point with a search for lower electronic states, magnetic ones included. The values in optB88-vdW, rev-vdW-DF2 and RPBE are such single points on r²SCAN+rVV10's structures, and not those methods' own minima or saddles. RPBE has no dispersion term, so can put a state that dispersion binds, as it does a large adsorbed molecule, far too high.", "search_for_poses": "Poses of the whole molecule were proposed by the learned potential PET-MAD-S 1.6.0 and another learned potential, from 208 starts and by brief heating. DFT relaxed 6 of the lowest. The bound state is the lowest that stayed whole, of those and of the reactions' own starts, and a lower one may exist.", "search_for_reactions": "The sorts of reaction were chosen by rule, from the molecule's groups and the face's sites. Each was searched with the potential PET-MAD (PET-MAD-S 1.6, learned from r²SCAN without spin), with D3(BJ) added, from many docked starts at a few sites of each kind and from the lowest poses, by climbing from half-made bonds and by driving them. DFT followed the likeliest paths of the likeliest sorts, going by their tops and by how firmly their products are held. A product is its own path's, and a lower one may lie at another site. A saddle has a negative curvature in DFT, and was followed down on both sides. No barrier was searched for between the gas, the bound state and a path's own start. A lower path, or another reaction altogether, may exist.", "warnings": "The optimiser's points go through the program's interface for dynamics, which can warn of a trajectory's energy whenever the search jumps to an unrelated structure. A real change of electronic state at a given structure shows against its single point, and is then listed as a doubt.", "states": "All of these are r²SCAN+rVV10's, unless a key names another method. An atom's number is its place in the cell, and a bonded neighbour is any atom within about 1.3 times the sum of the covalent radii, which at a saddle can be a mere contact. Energies count from the surface before the step, with any arriving gas far away. An imaginary wavenumber is from DFT's curvature along a direction that the optimiser's model gave, so its size is a lower limit. Where a molecule has no bound empty level, its LUMO is a state of its box. A d band's centre is taken from 10 eV below the Fermi level to 5 eV above. The dipole is the whole cell's, and is positive where its positive end is on top. Lists of vibrations hold the other atoms still, and so can give a smaller imaginary one. Positions are those of the molecule and the atoms that hold it, with the vacuum along +z."}, "known_errors": ["This method's transition states missed our check against measurements: r²SCAN+rVV10 put 18 of 19, mostly of small molecules on silicon and metals, lower against the gas than experiments do, and was off by 0.38 eV on average (76% of their mean size, or 3.7 decades in a rate at 250 °C), and rev-vdW-DF2 by 0.30 eV (59%). A second check judged r²SCAN+rVV10's mean errors by pass marks that we fixed beforehand. Its measurements are mostly of small molecules, and its desorptions mostly of weakly bound ones, near 200 K. The 55 free-energy barriers to desorption from metals were 22% off, mostly too high, which passes, but is no better than guessing one value for all (rev-vdW-DF2 was 30% off, mostly too low, and misses). Without Au and Ag r²SCAN+rVV10's error is 32%, which would miss. The 31 on bare oxides and graphite were 18% off, which passes (rev-vdW-DF2 was 29% off, and misses). The 20 prefactors of desorption were 1.5 decades off, mostly too high, which only just passes, but is no better than guessing one value for all. The 16 free-energy barriers to a first reaction on metals were 26% off, mostly too low, which misses (rev-vdW-DF2 was 26% off, mostly too low, and misses). The 14 free-energy barriers to a layer's decomposition on metals were 51% off, mostly too high, which misses, and is no better than guessing one value for all (rev-vdW-DF2 was 50% off, and misses). The worst was four times too high, in a perfect layer that left its fragments no free site, and 3 more layers gave no value. The 10 chances that a precursor reacts at a collision were 4.2 decades off, too high in 8, which misses, and is no better than guessing one value for all (rev-vdW-DF2 was 4.0 decades off, too high in 8, and misses). About half of those references are our estimates from the dose that saturates a face, whereas the calculation is for its best site. The 12 chances that H₂ or CH₄ reacts at a collision with a metal were 1.6 decades off, too high in 12, which passes (rev-vdW-DF2 was 1.0 decades off, too high in 10, and passes). The 43 full layers' densities were 27% off, which misses. On metals the outcome was right for 42 of 43 molecules that react on heating, and 18 of 27 that leave whole, which misses. Another 5 of its slowest cases hadn't ended. No rate was checked for a precursor of Mo, Ru or Hf, on a native oxide, or for any precursor on a layer.", "In r²SCAN+rVV10, 39 bound states moved by 0.02 eV on average (1% of the binding), and by 0.2 eV at most. The tops of 34 fastest reactions moved by 0.11 eV (11% of the barrier): four were lower by 0.1 to 0.5 eV, and three were higher, the worst by 0.8 and 1.2 eV. Once a slower reaction's top fell by 0.5 eV, which made it the fastest. Both searches share their potentials and their rules for sites, so they can miss the same path.", "Outside the rates, energies are electronic ones, extrapolated to no smearing, with no zero-point, thermal or entropy terms and no spin–orbit coupling. They hold for this slab and coverage, and the slab's size wasn't varied for this case.", "The face is one ideal slab, without steps, defects or impurities other than any that its description names, and it carries one such molecule in each cell.", "These are calculated steps on ideal slabs, and no forecast of whether or where a film grows, even where the methods agree. A rule that we built on such steps called 22 of 50 published cases of selective deposition rightly (44%), where always saying “no selectivity” gets 25."], "binding": {"value": {"quantity": "adsorption energy, which is negative where it binds. With its sign turned it's the barrier to desorption, if none lies in the way of adsorption", "eV": {"r²SCAN+rVV10": -2.1, "optB88-vdW": -1.78, "rev-vdW-DF2": -1.79, "RPBE": -0.75}, "agreement": "The slab's 3 methods with dispersion agree on the sign, and span 0.32 eV, or 15% of r²SCAN+rVV10's value. RPBE, without dispersion, has the same sign as r²SCAN+rVV10."}, "relaxed_poses_above_the_lowest_in_r²SCAN+rVV10_eV": "0.00, 0.00, 0.19, 0.19, 0.20, 0.44. These are the relaxations' own energies, before any search for a lower magnetic state.", "held_by": "1 bond between its C and the face's W and 3 bonds between its O and the face's W", "shortest_distances_Å": {"its C to the face's W": 2.19, "its O to the face's W": 2.11}, "its_most_stretched_bond": "C–O, by 20%", "states": {"the surface alone": {"bonded_neighbours_Å": {"W52": "10 W at 2.68 to 3.16", "W53": "10 W at 2.68 to 3.16"}, "bader_charges_e": {"W52": -0.06, "W53": -0.06}, "work_function_eV": 4.99, "d_band_centres_from_the_fermi_level_eV": {"W52": -0.2, "W53": -0.2}, "dipole_e_Å": 0.06}, "the free molecule": {"bonded_neighbours_Å": {"O65": "H68 0.97, C66 1.34", "C66": "H69 1.10, O67 1.20, O65 1.34", "O67": "C66 1.20"}, "bader_charges_e": {"O65": -1.15, "C66": 1.7, "O67": -1.21}, "homo_lumo_gap_eV": {"r²SCAN+rVV10": 6.06}}, "the bound molecule": {"bonded_neighbours_Å": {"W52": "O67 2.11, 10 W at 2.68 to 3.34", "W53": "C66 2.19, 10 W at 2.69 to 3.34", "O65": "H68 0.97, C66 1.46, W49 2.22", "C66": "H69 1.09, O67 1.43, O65 1.46, W53 2.19", "O67": "C66 1.43, W52 2.11, W56 2.18"}, "bader_charges_e": {"W52": 0.24, "W53": 0.23, "O65": -1.16, "C66": 0.59, "O67": -1.16, "sum over the atoms from the gas": -1.08}, "work_function_eV": 4.44, "dipole_e_Å": 0.39}}, "vibrations": {"method": "r²SCAN+rVV10, harmonic, with imaginary wavenumbers written as negative", "moving_atoms": "CH2O2", "zero_point_energy_less_the_reactants_eV": 0.01, "wavenumbers_per_cm": [3638, 3050, 1307, 1241, 1116, 873, 829, 578, 510, 503, 392, 344, 252, 189, 147]}, "positions_Å": "W49 3.61 5.18 12.76; W52 4.51 2.51 12.67; W53 6.43 5.25 12.67; W56 7.29 2.56 12.71; O65 4.35 4.79 14.82; C66 5.75 4.45 14.59; O67 5.82 3.06 14.23; H68 3.90 4.10 15.34; H69 6.28 4.58 15.53"}, "reactions": [{"sort": "scission of one of its C–H bonds", "equation": "HCOOH → CHO₂* + H*, by C–H scission", "reacting_bonds": {"where_the_path's_search_began": "at a C bonded to one H and two O, with the molecule's H brought to a W atom bonded to ten W, and its C to a W atom bonded to ten W", "bonds_to_break": ["C66–H69"], "pairs_that_the_search_drew_together": ["H69–W53", "C66–W49"]}, "outcome": "One saddle was found on the path.", "values": [{"quantity": "barrier, from the bound molecule to the highest saddle", "eV": {"r²SCAN+rVV10": 0.47, "optB88-vdW": 0.6, "rev-vdW-DF2": 0.5, "RPBE": 0.37}, "agreement": "The slab's 3 methods with dispersion span 0.13 eV, or 28% of r²SCAN+rVV10's value."}, {"quantity": "energy of the highest saddle, from the reactants apart", "eV": {"r²SCAN+rVV10": -1.64, "optB88-vdW": -1.19, "rev-vdW-DF2": -1.28, "RPBE": -0.38}, "agreement": "The slab's 3 methods with dispersion agree on the sign, and span 0.45 eV, or 27% of r²SCAN+rVV10's value. RPBE, without dispersion, has the same sign as r²SCAN+rVV10."}, {"quantity": "reaction energy with all the products on the surface, from the reactants apart", "eV": {"r²SCAN+rVV10": -2.57, "optB88-vdW": -2.06, "rev-vdW-DF2": -2.16, "RPBE": -1.23}, "agreement": "The slab's 3 methods with dispersion agree on the sign, and span 0.51 eV, or 20% of r²SCAN+rVV10's value. RPBE, without dispersion, has the same sign as r²SCAN+rVV10."}], "notes": ["Where two minima follow each other on the path, the saddle between them wasn't located. They can differ in conformation or in bonding."], "states": [{"state": "the path's start", "is": "a minimum", "energy_eV": -2.1, "lengths_Å": {"C66–H69": 1.09, "H69–W53": 2.94, "C66–W49": 2.91}, "bonded_neighbours_Å": {"W49": "O65 2.22, 10 W at 2.69 to 3.20", "W53": "C66 2.19, 10 W at 2.69 to 3.34", "C66": "H69 1.09, O67 1.43, O65 1.46, W53 2.19", "H69": "C66 1.09"}, "bader_charges_e": {"W49": 0.24, "W53": 0.23, "C66": 0.59, "H69": 0.05, "sum over the atoms from the gas": -1.07}, "work_function_eV": 4.44, "dipole_e_Å": 0.39, "other_bonds_since_the_reactants": "W49–O65, W52–O67, W53–C66 and W56–O67 formed"}, {"state": "the saddle", "is": "a saddle", "energy_eV": -1.64, "lengths_Å": {"C66–H69": 1.41, "H69–W53": 1.82, "C66–W49": 2.66}, "imaginary_wavenumber_per_cm": 538, "bonded_neighbours_Å": {"W49": "C66 2.66, 10 W at 2.71 to 3.17", "W53": "H69 1.82, C66 2.15, 10 W at 2.68 to 3.28", "C66": "O65 1.35, O67 1.37, W53 2.15, W52 2.58, W49 2.66", "H69": "W53 1.82"}, "bader_charges_e": {"W49": 0.12, "W53": 0.23, "C66": 0.8, "H69": -0.12, "sum over the atoms from the gas": -1.06}, "work_function_eV": 4.53, "dipole_e_Å": 0.34, "other_bonds_since_the_reactants": "W52–C66, W52–O67 and W56–O67 formed"}, {"state": "intermediate 1", "is": "a minimum", "energy_eV": -2.52, "lengths_Å": {"C66–H69": 2.71, "H69–W53": 1.87, "C66–W49": 2.41}, "bonded_neighbours_Å": {"W49": "C66 2.41, 10 W at 2.70 to 3.19", "W53": "H69 1.87, C66 2.13, 10 W at 2.66 to 3.36", "C66": "O65 1.36, O67 1.39, W53 2.13, W49 2.41, W52 2.42", "H69": "W53 1.87, W57 1.89"}, "bader_charges_e": {"W49": 0.19, "W53": 0.43, "C66": 0.56, "H69": -0.44, "sum over the atoms from the gas": -1.6}, "work_function_eV": 4.68, "dipole_e_Å": 0.25, "other_bonds_since_the_reactants": "W52–C66, W52–O67, W53–C66, W56–O67 and W57–H69 formed"}, {"state": "the path's end", "is": "a minimum", "energy_eV": -2.57, "lengths_Å": {"C66–H69": 3.12, "H69–W53": 2.0, "C66–W49": 2.51}, "bonded_neighbours_Å": {"W49": "C66 2.51, 10 W at 2.70 to 3.18", "W53": "H69 2.00, C66 2.11, 10 W at 2.69 to 3.29", "C66": "O65 1.36, O67 1.38, W53 2.11, W52 2.45, W49 2.51", "H69": "W57 1.92, W53 2.00, W58 2.06"}, "bader_charges_e": {"W49": 0.16, "W53": 0.41, "C66": 0.61, "H69": -0.48, "sum over the atoms from the gas": -1.61}, "work_function_eV": 4.65, "dipole_e_Å": 0.26, "other_bonds_since_the_reactants": "W52–C66, W52–O67, W53–C66, W56–O67, W57–H69 and W58–H69 formed"}], "vibrations_at_its_top": {"method": "r²SCAN+rVV10, harmonic, with imaginary wavenumbers written as negative", "moving_atoms": "CH2O2W", "zero_point_energy_less_the_reactants_eV": -0.14, "wavenumbers_per_cm": [3685, 1772, 1319, 1160, 970, 862, 652, 502, 401, 361, 274, 236, 180, 141, 125, 118, 97, -546]}, "positions_Å": {"the saddle": "W49 3.66 5.16 12.69; W52 4.53 2.55 12.67; W53 6.40 5.24 12.67; W56 7.30 2.52 12.70; O65 4.85 4.63 15.47; C66 5.51 4.24 14.35; O67 5.86 2.91 14.35; H68 4.74 3.85 16.04; H69 6.78 4.86 14.41", "the path's end": "W49 3.65 5.15 12.69; W52 4.52 2.55 12.68; W53 6.41 5.25 12.69; W56 7.30 2.54 12.71; W57 9.15 5.15 12.65; W58 8.21 7.76 12.64; O65 4.74 4.65 15.34; C66 5.40 4.22 14.23; O67 5.82 2.91 14.32; H68 4.47 3.88 15.86; H69 7.88 6.07 13.76"}}, {"sort": "scission of its O–H bond", "equation": "HCOOH → O₂CH* + H*, by O–H scission", "reacting_bonds": {"where_the_path's_search_began": "over one W atom", "bonds_to_break": ["O65–H68"], "pairs_that_the_search_drew_together": ["H68–W52", "O65–W52"]}, "outcome": "One saddle was found on the path.", "values": [{"quantity": "barrier, from the bound molecule to the highest saddle", "eV": {"r²SCAN+rVV10": 0.68, "optB88-vdW": 0.8, "rev-vdW-DF2": 0.7, "RPBE": 0.67}, "agreement": "The slab's 3 methods with dispersion span 0.12 eV, or 18% of r²SCAN+rVV10's value."}, {"quantity": "energy of the highest saddle, from the reactants apart", "eV": {"r²SCAN+rVV10": -1.42, "optB88-vdW": -0.98, "rev-vdW-DF2": -1.09, "RPBE": -0.08}, "agreement": "The slab's 3 methods with dispersion agree on the sign, and span 0.44 eV, or 31% of r²SCAN+rVV10's value. RPBE, without dispersion, has the same sign as r²SCAN+rVV10."}, {"quantity": "reaction energy with all the products on the surface, from the reactants apart", "eV": {"r²SCAN+rVV10": -3.17, "optB88-vdW": -2.66, "rev-vdW-DF2": -2.71, "RPBE": -1.71}, "agreement": "The slab's 3 methods with dispersion agree on the sign, and span 0.51 eV, or 16% of r²SCAN+rVV10's value. RPBE, without dispersion, has the same sign as r²SCAN+rVV10."}], "states": [{"state": "the saddle", "is": "a saddle", "energy_eV": -1.42, "lengths_Å": {"O65–H68": 1.25, "H68–W52": 2.04, "O65–W52": 2.14}, "imaginary_wavenumber_per_cm": 1370, "bonded_neighbours_Å": {"W52": "H68 2.04, O65 2.14, C66 2.31, 10 W at 2.65 to 3.36", "O65": "H68 1.25, C66 1.39, W52 2.14", "H68": "O65 1.25, W52 2.04"}, "bader_charges_e": {"W52": 0.34, "O65": -1.06, "H68": 0.14, "sum over the atoms from the gas": -1.29}, "work_function_eV": 4.83, "dipole_e_Å": 0.15, "other_bonds_since_the_reactants": "W49–O67, W52–C66, W53–C66 and W53–O67 formed"}, {"state": "the path's end", "is": "a minimum", "energy_eV": -3.17, "lengths_Å": {"O65–H68": 2.9, "H68–W52": 3.12, "O65–W52": 1.96}, "bonded_neighbours_Å": {"W52": "O65 1.96, C66 2.30, 10 W at 2.64 to 3.36", "O65": "C66 1.36, W52 1.96", "H68": "W61 1.91, W49 2.05, W64 2.07"}, "bader_charges_e": {"W52": 0.5, "O65": -1.09, "H68": -0.48, "sum over the atoms from the gas": -1.92}, "work_function_eV": 4.91, "dipole_e_Å": 0.1, "other_bonds_since_the_reactants": "W49–O67, W49–H68, W52–C66, W53–C66, W53–O67, W56–C66, W61–H68 and W64–H68 formed"}]}], "rates": {"about": "Rates are by transition-state theory, from each named method's energies on r²SCAN+rVV10's structures, with a value for each temperature. The spread is the range of the methods' logarithms. rev-vdW-DF2 and optB88-vdW are close kin, so their agreement shows little. Gases are ideal, with their translation, rigid rotation, symmetry number and spin. Calculated vibrations are r²SCAN+rVV10's harmonic ones, of the whole molecule and of the surface's light atoms that it engages. A small imaginary one counts as real, and any under 50 cm⁻¹ is raised to that. Estimated vibrations come from a rule of ours, which turns a gas's rigid motions into soft vibrations and is fitted to calculated ones, so their prefactors are only typical ones. On 919 calculated states, most of them outside that fit, it misses the free energy's thermal part by 12% on average (about 13-fold in a rate at 280 °C), and by far more with bulky ligands, so it's shifted to match a like calculated state where there is one. Every site is taken to cover 0.2 nm², to match the calculated one, to ignore its neighbours and to trap each molecule that strikes it while it's empty. Desorption follows from that by detailed balance. “At once” marks a constant over kT/h, about 10¹³ s⁻¹, where this theory fails and no spread is given. A reaction's rate is how fast an unreacted site is converted for good, if that were its only reaction. A product can fall back until its by-product leaves, or until a further step uses it up, which is assumed to take a second. Only the time that a site spends unreacted is counted, so a rate can exceed that step's. An H atom that splits off an arriving molecule on a metal is assumed not to return. The rate includes the wait for a molecule, so it can't exceed the collisions, and methods that all reach that limit may still differ on the barrier. Tunnelling, other conformers and a weakly bound molecule's free gliding are left out, so the spread isn't the whole error. These are single steps on an ideal face, and not rates of growth.", "celsius": [150, 250, 350, 450], "gas_pressure_Pa": 10, "log10_collisions_with_a_site_per_second": [4.6, 4.5, 4.5, 4.5], "the_whole_molecule": {"vibrations": "calculated", "entropy_of_adsorption_J_per_mol_K_at_250_C_and_1_bar": -192, "desorption": {"log10_prefactor_per_second_at_250_C": 18.3, "arrhenius_activation_energy_eV_at_250_C": {"r²SCAN+rVV10": 2.05, "rev-vdW-DF2": 1.73, "optB88-vdW": 1.73}, "log10_rate_constant_per_second": {"r²SCAN+rVV10": [-6.1, -1.4, 1.7, 4.0], "rev-vdW-DF2": [-2.3, 1.7, 4.3, 6.2], "optB88-vdW": [-2.3, 1.7, 4.3, 6.2], "spread": [3.8, 3.1, 2.6, 2.2]}}, "log10_share_of_sites_taken_if_it_did_not_react": {"r²SCAN+rVV10": [0.0, 0.0, 0.0, -0.1], "rev-vdW-DF2": [0.0, 0.0, -0.2, -1.8], "optB88-vdW": [0.0, 0.0, -0.2, -1.8], "spread": [0.0, 0.0, 0.2, 1.7]}}, "reactions": [{"equation": "HCOOH → CHO₂* + H*, by C–H scission", "vibrations": "calculated", "over_its_transition_state_from_the_bound_molecule": {"log10_prefactor_per_second_at_250_C": 13.8, "arrhenius_activation_energy_eV_at_250_C": {"r²SCAN+rVV10": 0.36, "rev-vdW-DF2": 0.4, "optB88-vdW": 0.49}, "log10_rate_constant_per_second": {"r²SCAN+rVV10": [9.5, 10.3, 10.9, 11.3], "rev-vdW-DF2": [9.1, 10.0, 10.6, 11.1], "optB88-vdW": [8.0, 9.1, 9.9, 10.4], "spread": [1.5, 1.2, 1.0, 0.9]}}, "log10_reverse_rate_constant_per_second": {"r²SCAN+rVV10": [1.6, 3.8, 5.3, 6.4], "rev-vdW-DF2": [2.4, 4.4, 5.8, 6.8], "optB88-vdW": [2.4, 4.4, 5.8, 6.8], "spread": [0.8, 0.6, 0.5, 0.4]}, "log10_chance_that_a_colliding_molecule_reacts_before_it_leaves": {"r²SCAN+rVV10": [0.0, 0.0, 0.0, 0.0], "rev-vdW-DF2": [0.0, 0.0, 0.0, 0.0], "optB88-vdW": [0.0, 0.0, 0.0, 0.0], "spread": [0.0, 0.0, 0.0, 0.0]}, "log10_rate_per_site_per_second_if_it_were_the_only_reaction": {"r²SCAN+rVV10": [4.6, 4.5, 4.5, 4.5], "rev-vdW-DF2": [4.6, 4.5, 4.5, 4.5], "optB88-vdW": [4.6, 4.5, 4.5, 4.5], "spread": [0.0, 0.0, 0.0, 0.0]}}, {"equation": "HCOOH → O₂CH* + H*, by O–H scission", "vibrations": "calculated and estimated", "over_its_transition_state_from_the_bound_molecule": {"log10_prefactor_per_second_at_250_C": 13.2, "log10_rate_constant_per_second": {"r²SCAN+rVV10": [7.0, 8.2, 9.0, 9.6], "rev-vdW-DF2": [6.8, 8.1, 8.9, 9.5], "optB88-vdW": [5.6, 7.1, 8.1, 8.8], "spread": [1.4, 1.1, 0.9, 0.8]}}, "log10_rate_per_site_per_second_if_it_were_the_only_reaction": {"r²SCAN+rVV10": [4.6, 4.5, 4.5, 4.5], "rev-vdW-DF2": [4.6, 4.5, 4.5, 4.5], "optB88-vdW": [4.5, 4.5, 4.5, 4.5], "spread": [0.1, 0.0, 0.0, 0.0]}}]}, "run_times": ["placing of the adsorbate's starts, by geometry alone: 3 s on 4 vCPUs (Intel Xeon).", "relaxations with a learned potential, and not DFT, 2 runs (69 atoms): 2 to 20 s each on one shared H100.", "anneals by molecular dynamics, and relaxations with a learned potential, and not DFT, 3 runs (69 atoms): 35 to 70 s each on one shared H100.", "search for poses with the learned potential PET-MAD-S 1.6.0 and D3 (69 atoms): 832 s on 16 vCPUs (AMD EPYC).", "r²SCAN+rVV10 relaxation, with the learned potential PET-MAD choosing the steps, 9 runs (64 to 69 atoms): 106 to 346 s each on 16 vCPUs (AMD EPYC, Intel Xeon).", "r²SCAN+rVV10 single point, with a search for lower electronic states, 11 runs (64 to 69 atoms): 492 to 854 s each on 16 vCPUs (AMD EPYC, Intel Xeon).", "r²SCAN+rVV10 relaxation of a molecule in the DFT code, with the learned potential PET-MAD choosing the steps (5 atoms): 20 s on 8 vCPUs (AMD EPYC).", "r²SCAN+rVV10 single point of a molecule in the DFT code, with a search for lower electronic states (5 atoms): 20 s on 8 vCPUs (AMD EPYC).", "search for the step's paths with the learned potential PET-MAD and D3(BJ), 2 runs (69 atoms): 1,355 to 1,705 s each on 32 vCPUs (AMD EPYC).", "r²SCAN+rVV10 search for saddles and their ends in the DFT code, with the learned potential PET-MAD choosing the steps, 2 runs (69 atoms): 1,614 to 3,488 s each on 32 vCPUs (AMD EPYC).", "rev-vdW-DF2 single point of a molecule in the DFT code, with a search for lower electronic states (5 atoms): 15 s on 8 vCPUs (AMD EPYC).", "optB88-vdW single point of a molecule in the DFT code, with a search for lower electronic states (5 atoms): 12 s on 8 vCPUs (AMD EPYC).", "RPBE single point of a molecule in the DFT code, with a search for lower electronic states (5 atoms): 9 s on 8 vCPUs (AMD EPYC).", "rev-vdW-DF2 single point, with a search for lower electronic states, 2 runs (64 to 69 atoms): 269 to 358 s each on 16 vCPUs (AMD EPYC).", "optB88-vdW single point, with a search for lower electronic states, 2 runs (64 to 69 atoms): 270 to 469 s each on 16 vCPUs (AMD EPYC, Intel Xeon).", "RPBE single point, with a search for lower electronic states, 2 runs (64 to 69 atoms): 258 to 392 s each on 16 vCPUs (AMD EPYC, Intel Xeon).", "rev-vdW-DF2 single points on 4 structures in the DFT code, with a search for lower electronic states (69 atoms): 1,193 s on 16 vCPUs (AMD EPYC).", "optB88-vdW single points on 4 structures in the DFT code, with a search for lower electronic states (69 atoms): 1,600 s on 16 vCPUs (Intel Xeon).", "RPBE single points on 4 structures in the DFT code, with a search for lower electronic states (69 atoms): 1,112 s on 16 vCPUs (AMD EPYC).", "rev-vdW-DF2 single points on 3 structures in the DFT code, with a search for lower electronic states (69 atoms): 860 s on 16 vCPUs (AMD EPYC).", "optB88-vdW single points on 3 structures in the DFT code, with a search for lower electronic states (69 atoms): 929 s on 16 vCPUs (AMD EPYC).", "RPBE single points on 3 structures in the DFT code, with a search for lower electronic states (69 atoms): 1,660 s on 16 vCPUs (Intel Xeon).", "r²SCAN+rVV10 force constants by finite differences in the DFT code, 6 runs (64 to 69 atoms): 781 to 1,865 s each on 16 vCPUs (AMD EPYC, Intel Xeon).", "r²SCAN+rVV10 force constants by finite differences in the DFT code (5 atoms): 75 s on 8 vCPUs (AMD EPYC)."]}